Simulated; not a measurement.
{"formula": "YPd2O4", "space_group": "I4_1/a", "property": "surface energy and work function", "of": {"face": "(1 0 1)", "terminations": ["O, with YO at 0.23 Å beneath it as cut", "O, with O at 1.07 Å and 3 Pd at 1.18 Å beneath it as cut"]}, "method": {"name": "r²SCAN on a slab", "program": "dft", "known_error": "In our r²SCAN tests, work functions were 0.2 eV too low on average and up to 0.7 (37 faces of 16 crystals), and five elements' mean surface energies within 21% of measurement; compounds' are untested."}, "notes": ["The surface stress is rough: in our test on one face of a metal, it went from 0.8 to 1.9 N/m with the mesh and the thickness.", "The cut breaks 12.1 Y–O (2.32 to 2.43 Å) and 6.0 Pd–O (2.00 to 2.01 Å) bonds per nm², for the two new faces together.", "The slab's two sides differ, so its energy and stress are their means, and any pair of numbers is in the order of the terminations.", "The slab is bare and stoichiometric. A learned potential (PET-OMat) chose its cut and starting positions, from which r²SCAN relaxed it, with its middle held. A reconstruction may have been missed, and no other thickness was tried."], "values": {"mean_surface_energy_J_per_m2": 1.62, "work_function_eV": [5.0, 6.09], "mean_tensile_surface_stress_averaged_over_directions_N_per_m": 0.4, "outer_atoms_move_out_from_slab_middle_A": [{"O": -0.05}, {"O": -0.14}]}, "structure": {"origin_choice": 2, "cell": {"a": 5.746, "c": 10.009}, "sites": [["Y", "4a", 0, 0.25, 0.125], ["Pd", "8d", 0, 0, 0.5], ["O", "16f", 0.1557, 0.0596, 0.3229]], "relaxed_in": "r²SCAN", "starting_structure": "a calculated one from the Materials Project", "slab": {"atoms": 42, "thickness_A": 14.9, "surface_cell": {"a": 5.75, "b": 6.45, "gamma": 116.5}}}, "ground_state": {"method": "r²SCAN", "program": "dft", "energy_above_hull_meV_per_atom": 0, "magnetic_order": "none"}, "run_times": {"this_property": ["The learned potential PET-OMat, first guess at the structure, which DFT may not use (14 atoms): 8 s on 4 vCPUs (Intel Xeon).", "The learned potential PET-OMat, screening and relaxations of candidate slabs, 3 runs (at most 112 atoms): from 2.6 min (1 face) to 5.9 min (12 faces) on 16 vCPUs (AMD EPYC), summing to 12 min.", "r²SCAN relaxation in a fixed cell, 3 runs (cell with vacuum): from 96 s (42 atoms, 42 k-points, 6 steps) to 3.1 min (84 atoms, 28 k-points, 6 steps) on 16 vCPUs (AMD EPYC), summing to 7.3 min.", "r²SCAN single point, 6 runs: from 38 s (14 atoms, 1,260 k-points) to 3.1 min (70 atoms, 54 k-points, cell with vacuum) on 16 vCPUs (AMD EPYC), summing to 11 min.", "Together these used 7.9 vCPU-hours.", "These runs were for 3 cuts of its faces together."]}}